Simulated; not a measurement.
{"formula": "LiCl2", "space_group": "P-1", "property": "relaxed structure and formation energy", "method": {"name": "r²SCAN+rVV10", "program": "dft"}, "notes": ["A learned potential took the relaxation's first steps, and DFT finished it. No distortion of lower symmetry was looked for, except any that an order of spins or orbitals brings, so the crystal may be unstable against one.", "The hull is built from a list of measured and predicted phases of these elements, in the same method. Most of those were relaxed by a learned potential and then loosely by DFT, which in a few left the potential's cell as it was.", "A label such as Cl1 counts that element's sites, in the structure's order.", "The formation energy is relative to bcc Li and Cl₂ molecules.", "The gap of a halide in r²SCAN+rVV10 is typically 25 to 35% too narrow, by our tests."], "caution": "Some of these results are doubtful; see the notes after them.", "values": {"formation_energy_eV_per_atom": -1.449, "energy_above_hull_meV_per_atom": 37, "cohesive_energy_eV_per_atom": 2.86, "band_gap_eV": 3.0, "gap_is_direct": false, "least_direct_gap_eV": 3.21, "density_g_per_cm3": 2.08, "volume_Å3_per_atom": 20.75, "magnetic_order": "none", "dimensions_of_bonding": 3, "is_polar": false, "nearest_neighbours_Å": {"Cl–Cl": 2.04, "Li–Cl": 2.38}, "neighbours": {"Li": "5 Cl at 2.38 to 2.64 Å [distorted LiCl₅ square pyramid]", "Cl1": "1 Cl at 2.04 Å and 1 Li at 2.64 Å", "Cl2": "4 Li at 2.38 to 2.49 Å"}, "shortest_distances_of_other_pairs_Å": {"Li–Li": 3.24}, "lowest_mixture_of_other_formulas": [{"formula": "LiCl", "space_group": "Fm-3m", "share_of_atoms": 0.667, "formation_energy_eV_per_atom": -2.126, "structure_is_from": "the Materials Project"}, {"formula": "Cl2", "space_group": "Cmce", "share_of_atoms": 0.333, "formation_energy_eV_per_atom": -0.207, "structure_is_from": "the Materials Project"}], "energy_above_that_mixture_meV_per_atom": 37}, "structure": {"cell": {"a": 3.802, "b": 3.828, "c": 9.167, "alpha": 97.07, "beta": 101.19, "gamma": 104.68}, "sites": [["Li", "2i", 0.1012, 0.2562, 0.3652], ["Cl", "2i", 0.095, 0.1125, 0.9149], ["Cl", "2i", 0.3031, 0.3586, 0.6465]], "relaxed_in": "r²SCAN+rVV10", "before_relaxation": {"source": "a calculated one from the Alexandria database", "space_group": "P-1", "cell": {"a": 4.108, "b": 4.149, "c": 10.231, "alpha": 94, "beta": 90.82, "gamma": 119.56}, "sites": [["Li", "2i", 0.1463, 0.3013, 0.3853], ["Cl", "2i", 0.0526, 0.1036, 0.9115], ["Cl", "2i", 0.1889, 0.3672, 0.6337]]}}, "notes_on_the_results": {"notes": ["The crystal's relaxation moved far from the starting structure.", "Through its 5 Cl, Li shares edges with 3 Li, and corners with 6 Li (Li–Cl–Li 105 to 149°).", "The crystal's strongest bonds, judged by their lengths, formed layers before its relaxation, and now form a three-dimensional network. A bond that joins them, Li–Cl, has shortened from 3.25 to 2.64 Å.", "Another structure of this formula, one from Alexandria in space group P-1 too but with its atoms arranged differently, lies 7 meV per atom above the crystal.", "No moments survive from a start with parallel spins.", "The band gap is indirect, from the zone-boundary point k = (0.5, 0, −0.5) to the zone-boundary point k = (−0.5, 0.5, 0.5). The least direct gap lies at a point near k = (0.26, 0.16, −0.13). Here k is in the reciprocal axes of the conventional cell."], "on_the_method": {"known_error": "On compounds with a large volume per atom in our tests, it missed measured formation enthalpies by 0.06 eV per atom and volumes by 1.7% on average. Its competing phases and elements may have used any of our builds. Put on one zero, their energies agreed within 0.13 meV per atom in nine of ten, but about one magnetic run in fifty ended in another state."}}, "run_times": {"relaxation_and_ground_state": ["The learned potential PET-MAD, first guess at the structure, which DFT may not use (6 atoms): 15 s on 4 vCPUs (AMD EPYC).", "r²SCAN+rVV10 single point (6 atoms, 72 k-points, spin-polarised): 14 s on 4 vCPUs (Intel Xeon).", "r²SCAN+rVV10 single point (6 atoms, 320 k-points): 8 s on 16 vCPUs (Intel Xeon).", "r²SCAN+rVV10 relaxation, 2 runs (6 atoms, 72 k-points): 5 s (2 steps) and 16 s (14 steps) on 16 vCPUs (Intel Xeon).", "r²SCAN+rVV10 single point with band energies (6 atoms, 72 k-points, bands at 241 k-points): 10 s on 16 vCPUs (Intel Xeon).", "r²SCAN+rVV10 single point with band energies, 2 runs (6 atoms, 72 k-points): 7 s (bands at 30 k-points) and 12 s (bands at 97 k-points) on 4 vCPUs (Intel Xeon).", "Together these used 14 vCPU-minutes."]}}